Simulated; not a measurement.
{"formula": "La2O2Te", "space_group": "I4/mmm", "property": "an insulator's gap by self-consistent GW, the same whatever the starting functional", "method": {"name": "QSGW, starting from the crystal as relaxed in r²SCAN", "program": "VASP 6.6.1; our DFT code", "as_run": ["QSGW, by VASP on top of our DFT code's G₀W₀, on the structure that r²SCAN relaxed in our DFT code, without spin–orbit coupling or phonons. Starting from HSE06, the levels and orbitals are iterated in both G and the screening."], "by_quantity": ["band gap, least direct gap: QSGW"], "in_general": "Quasiparticle self-consistent GW iterates the levels and orbitals until they reproduce themselves, so it doesn't depend on the starting functional. Its screening lacks the attraction between electrons and holes and is too weak, so its gaps were 0.55 eV wider than measured ones on average over 154 crystals (Großmann and colleagues, 2025). Spin–orbit coupling and phonons, which both narrow gaps, are left out. Our DFT code calculates the first step and VASP the further cycles. Our own scripts extrapolate the first step in plane waves and k-points, add the cycles' change, corrected for their coarse mesh, and interpolate onto denser bands."}, "notes": ["QSGW, by VASP on top of our DFT code's G₀W₀, on the structure that r²SCAN relaxed in our DFT code, without spin–orbit coupling or phonons. Starting from HSE06, the levels and orbitals are iterated in both G and the screening."], "structure": {"cell": {"a": 4.131, "c": 13.159}, "sites": [["La", "4e", 0, 0, 0.3409], ["O", "4d", 0, 0.5, 0.25], ["Te", "2a", 0, 0, 0]], "relaxed_in": "r²SCAN", "starting_structure": "a measured one from the Crystallography Open Database"}, "values": {"band_gap_by_QSGW_in_eV": 3.56, "least_direct_gap_by_QSGW_in_eV": 4.05}, "notes_on_the_results": {"notes": ["Band gap by QSGW: 3.56 eV, indirect, from a point near k = (0.34, 0, 0) to a point near k = (0.4, 0.4, 1). The least direct gap is 4.05 eV, at Γ. In r²SCAN the conduction-band bottom lies elsewhere, at the zone-boundary point k = (0, 0, 1). Here k is in the reciprocal axes of the conventional cell.", "Between the two edge states HSE06 gives a gap of 2.77 eV, one step of GW from it gives 3.40 and QSGW gives 3.56.", "Spin–orbit coupling narrows r²SCAN's gap by 0.19 eV, which isn't included."], "on_the_method": {"caveats": ["The numerical error is about ±0.13 eV, its largest part from the first step's extrapolations."], "uncertainty_of_the_calculation": {"band gap": "0.13 eV"}}}, "run_times": {"this_calculation": ["Our DFT code, G₀W₀@HSE06 quasiparticle energies with their ground state, 2 runs (5 atoms, 280 bands, 100 eV screening cutoff): 26 s (32 k-points) and 52 s (72 k-points) on 4 vCPUs (AMD EPYC).", "Our DFT code, G₀W₀@HSE06 quasiparticle energies with their ground state (5 atoms, 144 k-points, 280 bands, 100 eV screening cutoff): 40 s on 16 vCPUs (Intel Xeon).", "Our DFT code, G₀W₀@r²SCAN quasiparticle energies with their ground state, 4 runs (5 atoms, 2×2×2 k-mesh): from 19 s (280 bands, 100 eV screening cutoff) to 2.4 min (1,094 bands, 260 eV screening cutoff) on 4 vCPUs (Intel Xeon), summing to 4.3 min.", "Our DFT code, r²SCAN single point with band energies, 2 runs (5 atoms, 100 k-points): 7 s (bands at 9 k-points) and 13 s (bands at 10 k-points) on 4 vCPUs (Intel Xeon).", "Our DFT code, r²SCAN+SOC single point with band energies (5 atoms, 100 k-points, with a search for the band edges over many further k-points): 7 s on 16 vCPUs (Intel Xeon)."]}}